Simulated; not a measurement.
{"material": "amorphous Si₀.₉Tm₀.₁O₁.₉₅ on 4H-SiC", "family": "amorphous insulators on GaN and silicon carbide", "design": {"channel": "4H-SiC", "host": "Si", "guest": "Tm", "share": 0.1, "nitrogen": 0}, "what": "band alignment of amorphous Si₀.₉Tm₀.₁O₁.₉₅ on 4H-SiC(0001)", "method": "The line-up is the mean of 10 stacks in r²SCAN, and the insulator's edges are the median of 6 vibrating cells in dielectric-dependent PBE0. All were quenched with the learned potential PET-MAD. The channel's edges are HSE06's, with spin–orbit coupling. The code is our DFT code, but for the channel's lattice and spin–orbit shift and the permittivity, which are VASP's. The interfaces are abrupt, with no interlayer. A stack has a gap if r²SCAN gives it over 0.3 eV at its one k-point. The others are averaged in, and the barriers are unsound if they are the majority. The optical permittivity is from r²SCAN in VASP.", "check_against_measurements": {"summary": "Barriers for holes were compared with 18 photoemission values from three groups, mostly of simple oxides on GaN. A change of insulator within one group's values was 0.63 eV off, against 1.03 eV for predicting no change, but among the metal oxides alone it was hardly better than predicting no change. Barriers for electrons failed the same check (1.6 eV off, no better than no change), and oxynitrides, the interface's own dipole and the other properties are unchecked.", "properties": {"barrier for holes": {"bar": "missed, with an error in a change of 0.63 eV, where 0.5 was allowed and predicting no change gives 1.03", "least_change_taken_as_resolved": "0.65 eV"}}, "failed": {"barrier for electrons": "an error in a change of 1.63 eV, against a bar of 0.50 and 1.60 for predicting no change"}}, "known_limit": "Against 12 measured cases on GaN and SiC, ten of this method's conduction edges were within about 0.8 eV, as often high as low. MgO's was about 3 eV too low, and that of an oxide of Al and Ti 1.5 eV too high. So a change in the barrier for electrons between insulators was no better than predicting none. Where our DFT code holds a lanthanide's 4f shell in the core, it uses pslibrary's PAW files with an added f projector. That projector was set by agreement with VASP, so a repeat in VASP isn't wholly independent.", "caveats": ["The learned potential treated Tm as Lu. DFT has Tm with its 4f shell in the core, so the edges leave out any 4f levels.", "By our own rule, a cell is partly crystallised if its cations' strongest Bragg peak is over half a perfect crystal's. Glassy ones have 0.15 to 0.4 of it, and some lie between.", "The hybrid's gaps of these glasses can miss those of real films by about 2 eV either way. Silica's is 9.9 eV against a measured 8.9 (Afanas'ev and Stesmans, 2000), and MgO's barriers on GaN are 2.3 eV for holes and 0.1 for electrons, against a measured 1.2 and 2.8 (Supardan and colleagues, 2019)."], "against_photoemission": "This very pair wasn't compared. In the check's SiO₂ on 4H-SiC, the insulator's conduction edge over the channel's valence edge is 0.13 eV above one group's measured value, and the barrier for holes is 0.88 eV above one group's measured value. This design may miss by another amount.", "percent_of_stacks_with_a_gap": 100.0, "channel_gap_ev": 3.137, "values": {"electron_barrier_ev": 2.744, "hole_barrier_ev": 3.05, "insulator_gap_ev": 8.931, "density_g_cm3": 2.776, "optical_permittivity": 2.235}, "standard_errors_of_sampling": {"electron_barrier_ev": 0.176, "hole_barrier_ev": 0.196, "insulator_gap_ev": 0.143, "density_g_cm3": 0.034, "optical_permittivity": 0.019}, "partly_crystallised_but_counted_with_the_rest": {"stacks": "0 of 10", "cells_of_the_glass": "0 of 6"}, "definitions": "The barrier for holes is the channel's valence edge less the insulator's, and that for electrons is the insulator's conduction edge less the channel's. By our own rule, the glass's valence edge passes over one filled level for every 20 anions, which in oxides usually puts it 0.2 to 0.7 eV under the highest, and with nitrogen can put it further. Its conduction edge passes over up to as many empty levels that are spread over fewer than ten atoms.", "run_times": ["r²SCAN and HSE06 on the channel's crystal in our DFT code (8 atoms): 8 s on 16 vCPUs (Intel Xeon).", "melt, quench and vibrations of the glass with PET-MAD, 6 runs (115 atoms): 1,721 to 2,718 s each on 4 vCPUs (AMD EPYC).", "r²SCAN relaxation of the glass in our DFT code, 6 runs (115 atoms): 211 to 540 s each on 16 vCPUs (Intel Xeon).", "levels of the glass in our DFT code, once with HSE06 and twice with dielectric-dependent PBE0, 6 runs (115 atoms): 293 to 575 s each on 16 vCPUs (Intel Xeon).", "melt and quench of the insulator on the channel with PET-MAD, 10 runs (286 atoms): 1,356 to 2,663 s each on 16 vCPUs (AMD EPYC).", "r²SCAN relaxation of the stack in our DFT code, 10 runs (382 atoms): 235 to 576 s each on 16 vCPUs (Intel Xeon)."]}